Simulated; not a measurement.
{"material": "amorphous ZrO₂", "defect": "Na in place of Zr", "method": "These results are calculated by density functional theory, in the hybrid HSE06 unless a key names another functional. The film is modelled by 6 periodic cells, with no surface, which were chosen from 12 for a low energy and a wide gap. First the learned potential PET-MAD-S 1.6 quenched them from the melt at about 70 K/ps, with springs to keep hot anions from pairing. r²SCAN then aged each by keeping whichever of over 100 local disturbances lowered it, and r²SCAN+rVV10 relaxed it to zero stress. Plain r²SCAN then relaxed its atoms once more. Each site is a random Zr atom of a cell. The film only relaxes about the defect, and isn't melted or annealed with it, so an impurity that was there during growth may be bonded otherwise. Our plane-wave PAW DFT code relaxed each charge at fixed volume and spin, first in r²SCAN (500 eV) from distorted starts and from the neighbouring charges' structures, and then in HSE06 (450 eV) from the best of those, at Γ. Spin–orbit coupling and zero-point motion are left out. Charged cells have Kumagai and Oba's correction, and vertical levels that of Gake et al., both in our own code, with the film's dielectric constants from perturbation theory in r²SCAN, at Γ in one to three of its cells.", "known_error": "In our tests, mostly on vacancies, H and main-group guests in oxides and nitrides, a site's thermodynamic level in HSE06 moved by 0.05 eV in VASP at the same structures (root mean square), by 0.2 in a cell four times as large, and by 0.2 with 60% more starts, which moved a mean of six sites by 0.1. Most hardly moved, and a few by 1 eV or more. Those starts moved HSE06's vertical levels by 0.4 eV, and formation energies in both HSE06 and r²SCAN by 0.2, apart from two sites in Si₃N₄. Where we compared them, HSE06's gaps of such cells lay from about 1.5 eV under measured ones (SiO₂ and AlN) to about 1 over (Nb₂O₅), so whether a level near an edge is in a real film's gap isn't settled.", "check_against_measurements": "In HSE06, eleven vertical levels in amorphous oxides were 0.9 eV from measured absorption, photoemission and detrapping energies (root mean square), which misses our bar of 0.6, though an absorption also has the attraction that these leave out. The error in a change was 1.2 eV, against 2.1 for predicting none. HSE06's thermodynamic levels in two silicate glasses failed against redox potentials in melts: under 80% of pairs were in order, and changes were worse than predicting none. A melt compensates each charge and these cells don't, and the errors follow the defect's charge, by about 1 eV for each unit.", "definitions": "A level is the Fermi level at which two relaxed charges are equal in energy, whatever barrier lies between them. A vertical level keeps the atoms of its first charge, and has no attraction between electron and hole. Each method's edges are its own highest filled and lowest empty levels of the same cell with nothing added. They can be tail states, and they and the film's own traps can lie on the miscoordinated atoms that a fast quench leaves. U is the level at which a charge gains an electron less that at which it loses one. It is given only at sites where every carrier is on or beside the defect, and the spin on the Na changes in both steps with no bond between anions made or broken, so its mean needn't be the difference of the mean levels. A carrier counts as spread if under about half of it lies in a sphere of 15 atoms' volume. So small a cell can't hold a shallow, hydrogen-like state. A state with no unpaired electron is spin-restricted. Each method has its own state of each charge, which is the lowest that it found, except that one with a spread carrier has to be 0.7 eV lower to count, and one with a carrier trapped elsewhere 0.5 eV. Charges that weren't tried can be lower, as the film itself can trap further carriers. A bond is any contact within 0.45 Å of the covalent radii's sum that no third atom bridges at over 80°. Formation energies have the Fermi level at the method's own valence edge, and exchange atoms with bcc Na and ω-Zr. They leave out what the glass itself gained, where undoing the defect shows a gain. If the Na held all the change, its formal valence would be the charge plus 4. An atom's spin or share is that in its Voronoi cell.", "charges_tried": ["−1", "−2", "−3"], "site": "6 of 6", "place_angstrom": [8.27, 11.0, 10.63], "bonds_of_the_Zr_that_was_there_in_r2scan": "O at 1.97, O at 2.06, O at 2.06, O at 2.09, O at 2.16, O at 2.25 Å", "the_host_cells_atoms_by_number_of_bonds_in_r2scan": {"O": {"2": 3, "3": 46, "4": 23}, "Zr": {"5": 1, "6": 15, "7": 19, "8": 1}}, "structure_before_relaxing_made_from_the_r2scan_host": {"lattice_angstrom": [[10.994, 0.081, 0.074], [0.081, 10.905, 0.126], [0.074, 0.126, 11.398]], "positions_angstrom": {"O1": [4.86, 6.27, 2.72], "O2": [1.33, 9.78, 9.16], "O3": [1.56, 4.63, 2.19], "O4": [8.63, 9.08, 5.44], "O5": [1.15, 8.59, 0.86], "O6": [3.17, 3.55, 7.18], "O7": [1.29, 1.63, 1.76], "O8": [3.25, 0.79, 4.55], "O9": [8.78, 1.88, 11.35], "O10": [1.94, 6.89, 8.3], "O11": [4.23, 0.2, 7.14], "O12": [4.74, 4.0, 4.58], "O13": [1.36, 8.25, 5.72], "O14": [10.68, 7.02, 3.38], "O15": [9.12, 9.49, 0.29], "O16": [6.85, 5.17, 5.95], "O17": [9.93, 2.84, 2.06], "O18": [4.96, 5.86, 8.53], "O19": [7.55, 9.6, 9.31], "O20": [2.74, 5.62, 5.71], "O21": [7.05, 10.8, 6.62], "O22": [7.15, 7.21, 10.56], "O23": [6.08, 8.7, 4.34], "O24": [2.41, 1.27, 8.63], "O25": [8.53, 10.79, 3.04], "O26": [8.61, 3.41, 7.22], "O27": [5.68, 0.13, 3.44], "O28": [7.58, 5.42, 1.07], "O29": [0.25, 1.06, 4.26], "O30": [7.29, 3.99, 10.38], "O31": [9.87, 10.48, 9.27], "O32": [3.7, 9.11, 5.3], "O33": [3.99, 8.4, 8.26], "O34": [10.1, 6.32, 1.08], "O35": [4.88, 6.81, 5.82], "O36": [9.74, 4.17, 11.08], "O37": [2.22, 6.03, 0.09], "O38": [5.79, 3.35, 7.77], "O39": [5.4, 1.76, 5.48], "O40": [8.26, 4.4, 3.23], "O41": [3.13, 10.69, 11.05], "O42": [10.56, 3.95, 4.82], "O43": [4.65, 7.76, 10.76], "O44": [3.84, 3.52, 2.21], "O45": [0.65, 4.57, 8.17], "O46": [1.56, 3.14, 10.99], "O47": [7.77, 1.54, 8.84], "O48": [0.28, 0.12, 0.01], "O49": [0.97, 2.34, 6.91], "O50": [8.19, 2.13, 5.07], "O51": [9.76, 0.25, 6.69], "O52": [10.43, 7.45, 10.1], "O53": [6.68, 10.76, 0.66], "O54": [9.17, 5.47, 8.89], "O55": [4.88, 5.27, 11.4], "O56": [10.93, 6.08, 6.26], "O57": [7.51, 7.74, 2.2], "O58": [3.2, 4.48, 9.71], "O59": [2.13, 3.36, 4.54], "O60": [9.99, 8.19, 7.39], "O61": [2.49, 6.91, 3.2], "O62": [8.65, 6.5, 4.8], "O63": [4.62, 2.54, 10.69], "O64": [10.85, 9.64, 4.29], "O65": [10.77, 2.22, 9.39], "O66": [2.59, 9.57, 2.97], "O67": [6.43, 2.47, 2.07], "O68": [5.2, 10.3, 9.78], "O69": [3.85, 0.82, 1.68], "O70": [1.78, 10.8, 6.7], "O71": [5.13, 8.7, 1.71], "O72": [6.96, 8.06, 7.41], "Zr73": [1.81, 3.17, 8.94], "Zr74": [4.86, 4.76, 6.45], "Zr75": [8.81, 6.31, 2.68], "Zr76": [0.59, 2.77, 3.28], "Zr77": [10.78, 2.15, 0.3], "Zr78": [2.06, 10.68, 1.35], "Zr79": [8.59, 9.63, 7.56], "Zr80": [4.85, 0.69, 11.36], "Zr81": [5.99, 8.37, 9.26], "Zr82": [1.09, 4.3, 6.12], "Zr83": [8.92, 3.3, 9.26], "Zr84": [1.01, 6.73, 1.73], "Zr85": [5.31, 10.55, 5.5], "Zr86": [2.97, 1.64, 6.38], "Zr87": [1.74, 10.13, 4.79], "Zr88": [10.83, 6.56, 8.28], "Zr89": [9.38, 0.24, 4.6], "Zr90": [4.16, 8.17, 3.35], "Zr91": [8.58, 4.17, 5.24], "Zr92": [4.9, 2.08, 3.3], "Zr93": [6.91, 7.29, 5.61], "Zr94": [7.09, 1.93, 6.89], "Zr95": [8.93, 6.11, 10.81], "Zr96": [6.99, 9.75, 2.47], "Zr97": [0.28, 0.51, 7.99], "Zr98": [10.95, 9.33, 10.79], "Zr99": [10.35, 7.87, 5.25], "Zr100": [8.01, 3.36, 1.32], "Zr101": [3.33, 10.3, 8.94], "Zr102": [2.94, 4.11, 0.49], "Zr103": [3.01, 7.53, 6.56], "Zr104": [3.26, 4.99, 3.58], "Zr105": [5.44, 4.09, 9.67], "Zr106": [3.37, 6.56, 9.74], "Zr107": [5.81, 6.78, 0.9], "Na108": [8.27, 11.0, 10.63]}}, "gap_in_hse06_ev": 5.24, "gap_in_r2scan_ev": 4.07, "levels": [{"charges": "−1/−2", "above_valence_edge_in_hse06_ev": 2.26, "below_conduction_edge_in_hse06_ev": 2.98, "above_valence_edge_in_r2scan_ev": 1.32, "notes_on_hse06": ["Here the spin changes on the atoms beside the Na, and hardly on the Na itself."]}, {"charges": "−2/−3", "above_valence_edge_in_hse06_ev": 1.62, "below_conduction_edge_in_hse06_ev": 3.62, "above_valence_edge_in_r2scan_ev": 0.92, "notes_on_hse06": ["Here the spin changes on the atoms beside the Na, and hardly on the Na itself."]}, {"charges": "−1/−3", "above_valence_edge_in_hse06_ev": 1.94, "below_conduction_edge_in_hse06_ev": 3.3, "above_valence_edge_in_r2scan_ev": 1.12}], "vertical_levels": [{"from_charge": "−2", "to_charge": "−3", "above_valence_edge_in_hse06_ev": 3.86, "below_conduction_edge_in_hse06_ev": 1.38}], "states_in_hse06": [{"charge": "−1", "unpaired_electrons": 0, "carriers": "on or beside the defect", "lowest_of_the_charges_tried_at_fermi_levels": "below 1.94 eV", "formation_energy_in_r2scan_ev": 10.9, "correction_included_in_hse06_ev": 0.26, "bonds_of_the_added_Na": "O at 2.17, O at 2.17, O at 2.24, O at 2.30, O at 2.35, O at 2.56 Å", "new_bonds_between_anions": ["O15–O48 at 1.46 Å"], "other_minima": [{"uncorrected_energy_over_this_in_hse06_ev": 0.22, "unpaired_electrons": 0}, {"uncorrected_energy_over_this_in_hse06_ev": 0.68, "unpaired_electrons": 2, "carriers": "some trapped elsewhere in the film"}], "unpaired_electrons_tried_in_either_method": [0, 2], "starts": {"HSE06": 4, "r²SCAN": 19}, "largest_force_ev_per_angstrom": 0.012, "relaxed_positions_of_atoms_that_moved_over_0.15_angstrom": {"O2": [1.5, 9.63, 9.1], "O7": [1.14, 1.47, 1.77], "O9": [8.65, 2.19, 11.37], "O15": [10.41, 10.85, 0.5], "O19": [7.74, 9.46, 9.37], "O30": [7.34, 4.32, 10.16], "O31": [10.03, 10.38, 9.22], "O36": [9.88, 4.24, 10.99], "O47": [7.75, 1.71, 8.74], "O48": [0.61, 0.16, -0.34], "O53": [6.72, 10.64, 0.81], "O63": [4.93, 2.41, 10.59], "Zr77": [10.62, 2.15, 0.25], "Zr78": [2.22, 10.71, 1.37], "Zr80": [5.04, 0.6, 11.36], "Zr81": [6.13, 8.41, 9.31], "Zr98": [11.14, 9.31, 10.55], "Na108": [8.29, 11.17, 10.59]}}, {"charge": "−2", "unpaired_electrons": 1, "carriers": "on or beside the defect", "formation_energy_in_r2scan_ev": 12.22, "correction_included_in_hse06_ev": 0.7, "bonds_of_the_added_Na": "O at 2.15, O at 2.17, O at 2.22, O at 2.33, O at 2.37, O at 2.39 Å", "atoms_with_most_spin": [{"atom": "O15", "spin": 0.95, "from_the_added_atom_angstrom": 2.4, "bonds": "Zr at 2.12, Na at 2.39 Å"}], "other_minima": [{"uncorrected_energy_over_this_in_hse06_ev": 0.2, "unpaired_electrons": 1, "carriers": "some trapped elsewhere in the film"}, {"uncorrected_energy_over_this_in_hse06_ev": 0.47, "unpaired_electrons": 1, "carriers": "some trapped elsewhere in the film"}, {"uncorrected_energy_over_this_in_hse06_ev": 0.55, "unpaired_electrons": 1}, {"uncorrected_energy_over_this_in_hse06_ev": 0.79, "unpaired_electrons": 1, "carriers": "some trapped elsewhere in the film"}], "unpaired_electrons_tried_in_either_method": [1], "starts": {"HSE06": 5, "r²SCAN": 13}, "largest_force_ev_per_angstrom": 0.017, "relaxed_positions_of_atoms_that_moved_over_0.15_angstrom": {"O9": [8.75, 2.08, 11.41], "O15": [9.18, 9.35, 0.6], "O30": [7.33, 4.2, 10.21], "O47": [7.75, 1.7, 8.74], "O53": [6.61, 10.75, 0.83], "O63": [4.8, 2.47, 10.63]}}, {"charge": "−3", "unpaired_electrons": 0, "lowest_of_the_charges_tried_at_fermi_levels": "above 1.94 eV", "formation_energy_in_r2scan_ev": 13.14, "correction_included_in_hse06_ev": 1.08, "bonds_of_the_added_Na": "O at 2.17, O at 2.17, O at 2.19, O at 2.20, O at 2.31, O at 2.47 Å", "other_minima": [{"uncorrected_energy_over_this_in_hse06_ev": 0.09, "unpaired_electrons": 0}], "unpaired_electrons_tried_in_either_method": [0], "starts": {"HSE06": 3, "r²SCAN": 10}, "largest_force_ev_per_angstrom": 0.017, "relaxed_positions_of_atoms_that_moved_over_0.15_angstrom": {"O3": [1.6, 4.78, 2.09], "O7": [1.14, 1.6, 1.8], "O8": [2.83, 1.02, 4.51], "O9": [8.74, 2.14, 11.48], "O15": [8.98, 9.39, 0.65], "O17": [9.95, 3.02, 2.09], "O21": [7.2, 10.87, 6.53], "O25": [8.26, 10.79, 3.22], "O27": [5.21, -0.04, 3.47], "O28": [7.62, 5.24, 1.06], "O29": [0.01, 1.05, 4.31], "O30": [7.37, 4.24, 10.12], "O36": [9.96, 4.24, 10.87], "O39": [5.23, 1.65, 5.45], "O47": [7.77, 1.73, 8.71], "O53": [6.62, 10.93, 0.71], "O57": [7.54, 7.54, 2.21], "O59": [2.01, 3.58, 4.4], "O61": [2.56, 7.05, 3.09], "O63": [4.82, 2.44, 10.55], "O67": [6.34, 2.42, 2.31], "O69": [3.73, 0.92, 1.57], "O71": [5.36, 8.7, 1.62], "Zr89": [9.19, 0.17, 4.74], "Zr90": [4.27, 8.39, 3.25], "Zr92": [4.68, 1.95, 3.3], "Zr96": [7.43, 9.62, 1.91], "Zr98": [10.67, 9.41, 10.89], "Zr100": [7.92, 3.24, 1.53], "Na108": [8.18, 11.25, 10.52]}}]}